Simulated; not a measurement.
{"formula": "ZnMoF6", "space_group": "C2/m", "property": "one free layer's structure and bands, and the energy to peel it off the crystal", "method": {"name": "r²SCAN+U+rVV10 (U = 2.7 eV on Mo), with HSE06 for the gap that is marked so", "program": "dft", "known_error": "Layers with moments or a Hubbard U are all but untested against measurement, and in our tests of r²SCAN+rVV10 on others its exfoliation energies lay within the wide scatter of measurements for three crystals and 35% under the one measurement for a fourth, the gaps of 11 monolayers were on average a fifth narrower than tunnelling spectra give on a substrate (which itself narrows them), and the ionisation energies of three dichalcogenides were within 0.15 eV of the usual values on a substrate, so that with the narrow gaps their affinities came out 0.4 to 0.6 eV too large, while wide-gap BN's ionisation energy was 1.5 eV too small. Those tests were all without HSE06."}, "notes": ["The layer's gap and levels depend on the Hubbard U, and on the program: in our tests on three such layers, two programs' gaps differed by 0.03 to 0.5 eV.", "The layer's values leave out spin–orbit coupling.", "The free layer keeps the order of spins that it has within the crystal, though the crystal as a whole is antiferromagnetic, and no other was tried.", "The shortest contact between the crystal's layers is F–F.", "The layer was relaxed with about 14 Å of vacuum between its images, keeping its symmetry, and wasn't tested for distortions or unstable vibrations. Its cell is converged to about 0.3% by its stress, with any steps made between relaxations in fixed cells.", "The space group and the ground state are the bulk crystal's, as are the sizes of the errors in the later notes, though their warnings about the method hold for the layer too.", "The remaining notes are on the crystal's structure and ground state.", "r²SCAN+U+rVV10 can choose the wrong magnetic order, or give one to a crystal that really has none."], "caution": "Some of these results are doubtful; see the notes after them.", "structure": {"free_layer": {"layer_group_in_its_standard_setting": "cmmm", "cell": {"a": 5.065, "b": 5.066, "gamma": 103.22}, "columns": ["element", "x", "y", "height_Å", "moment_within_its_sphere_μB"], "atoms": [["Zn", 0.0, 0.0, 0.0, 0.0], ["Mo", 0.5, 0.5, 0.0, -1.1], ["F", 0.2546, 0.2546, -1.24, -0.02], ["F", 0.7454, 0.7454, -1.24, -0.02], ["F", 0.2552, 0.7446, 0.0, -0.02], ["F", 0.7448, 0.2554, 0.0, -0.02], ["F", 0.2546, 0.2546, 1.24, -0.02], ["F", 0.7454, 0.7454, 1.24, -0.02]], "relaxed_in": "r²SCAN+U+rVV10 (U = 2.7 eV on Mo)"}, "bulk_crystal": {"cell": {"a": 5.061, "b": 8.109, "c": 5.062, "beta": 102.58}, "sites": [["Zn", "2a", 0, 0, 0], ["Mo", "2d", 0, 0.5, 0.5], ["F", "4i", 0.254, 0, 0.7446], ["F", "8j", 0.2446, 0.3474, 0.7452]], "relaxed_in": "r²SCAN+U+rVV10 (U = 2.7 eV on Mo)", "starting_structure": "a calculated one from the Alexandria database"}}, "values": {"exfoliation_energy_meV_per_Å2": 19.6, "exfoliation_energy_meV_per_atom": 61, "layer_band_gap_eV": 1.87, "layer_gap_is_direct": true, "layer_valence_top_at": "Γ", "layer_conduction_bottom_at": "Γ", "layer_band_gap_hse06_eV": 2.28, "layer_ionisation_energy_eV": 7.73, "layer_electron_affinity_eV": 5.86, "layer_magnetic_order": "ferromagnetic", "layer_net_moment_μB_per_formula_unit": 2.0, "layer_thickness_between_outermost_nuclei_Å": 2.48, "layer_strain_when_freed_percent": {"least": -0.6, "greatest": 0.5}, "layer_spacing_in_the_crystal_Å": 4.05, "shortest_contact_between_layers_Å": 2.82}, "ground_state": {"method": "r²SCAN+U+rVV10", "program": "dft", "energy_above_hull_meV_per_atom": 52, "magnetic_order": "antiferromagnetic"}, "notes_on_the_results": {"notes": ["Where the edges lie is less sure than the gap, since other valleys may come close.", "In HSE06, by the DFT code, at the same positions and without spin–orbit coupling, the layer's gap is 2.28 eV. The crystal's gap in HSE06 is 2.28 eV.", "Its electrons with a Hubbard U keep the orbitals that they fill in the crystal.", "The remaining notes are on the crystal's structure and ground state.", "The crystal lies 52 meV per atom above another structure of this formula, one from the Materials Project in space group R-3.", "The gap in r²SCAN+U+rVV10 may be too narrow, but a U on Mo or W can also open a gap in a crystal that is really a metal."]}, "run_times": {"this_property": ["r²SCAN+U+rVV10 single point, 7 runs (16 atoms, 100 k-points, spin-polarised): 10 to 29 s each on 16 vCPUs (Intel Xeon), summing to 2.8 min.", "r²SCAN+U+rVV10 single point, 2 runs (8 atoms, 25 k-points, spin-polarised, cell with vacuum): 17 to 32 s each on 4 vCPUs.", "r²SCAN+U+rVV10 relaxation in a fixed cell, 5 runs (8 atoms, 25 k-points, spin-polarised, cell with vacuum): from 7 s (3 steps) to 19 s (4 steps) on 16 vCPUs, summing to 57 s.", "r²SCAN+U+rVV10 single point with band energies (8 atoms, 25 k-points, bands at 53 k-points, spin-polarised, cell with vacuum): 33 s on 16 vCPUs (Intel Xeon).", "r²SCAN+U+rVV10 single point with band energies (8 atoms, 25 k-points, bands at 12 k-points, spin-polarised, cell with vacuum): 47 s on 4 vCPUs (Intel Xeon).", "HSE06 single point with band energies, 2 runs (8 atoms, 16 k-points, bands at 1 k-point, spin-polarised, cell with vacuum): 8 to 10 s each on 16 vCPUs (AMD EPYC).", "PBEsol+U single point, 4 runs (spin-polarised): from 4 s (16 atoms, 12 k-points) to 7 s (8 atoms, 9 k-points, cell with vacuum) on 4 vCPUs, summing to 21 s.", "PBEsol+U search for the lowest filling of the orbitals, 2 runs (spin-polarised, light settings): 19 s (8 atoms, 9 k-points, cell with vacuum) and 27 s (16 atoms, 12 k-points) on 4 vCPUs (Intel Xeon).", "HSE06 single point, 2 runs (16 atoms, 32 k-points, spin-polarised): 12 to 20 s each on 16 vCPUs.", "Together these used 93 vCPU-minutes."]}}